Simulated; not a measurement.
{"formula": "CoSe2", "space_group": "Pa-3", "property": "sound speeds, the Debye temperature, and rough estimates of the thermal conductivity", "method": {"name": "Christoffel's equation for sound, starting from the crystal as relaxed in r²SCAN+D4", "program": "dft", "run_in": "r²SCAN+D4", "by_quantity": ["Debye temperature, longitudinal speed of sound, transverse speed of sound: r²SCAN+D4, from the elastic constants"], "in_general": "The elastic constants, from strained cells in the ground state's own method, give the speeds and the Debye temperature. Cahill's model gives the conductivity of a glass, and Slack's formula a rough one for the crystal, with no scattering calculated and the anharmonicity guessed from Poisson's ratio. In our test on 51 measured crystals, with r²SCAN's elastic constants, Slack's was typically off by a factor of 2.6, either way. The ground state's own program gives the stresses. Our own scripts fit the elastic constants to them, and apply the published formulas.", "caveats": ["The ground state's runs didn't search the filling of the open d or f shell, so a state of lower energy, perhaps with a gap, may have been missed."]}, "values": {"longitudinal_sound_speed_of_a_polycrystal_in_km/s": 4.91, "shear_sound_speed_of_a_polycrystal_in_km/s": 2.88, "Debye_mean_of_the_sound_speeds_in_km/s": 3.19, "highest_sound_speed_in_any_direction_in_km/s": 4.93, "lowest_sound_speed_in_any_direction_in_km/s": 2.85, "acoustic_impedance_of_a_polycrystal_in_MRayl": 35.2, "Debye_temperature_from_the_elastic_constants_in_K": 372, "least_lattice_thermal_conductivity_at_300_K_by_Cahill's_model_in_W/(m_K)": 0.83, "lattice_thermal_conductivity_at_300_K_by_Slack's_formula_in_W/(m_K)": null}, "structure": {"cell": {"a": 5.855}, "sites": [["Co", "4a", 0, 0, 0], ["Se", "8c", 0.3803, 0.3803, 0.3803]], "relaxed_in": "r²SCAN+D4", "starting_structure": "a measured one from the Crystallography Open Database"}, "notes_on_the_results": {"notes": ["Sound, from the elastic constants by the DFT code's r²SCAN+D4: in a polycrystal 4.91 km/s lengthwise and 2.88 in shear, from a bulk modulus of 93.6 GPa, a shear modulus of 59.5 GPa and a density of 7.18 g/cm³. Its acoustic impedance is 35.2 MRayl.", "The three waves' speeds in km/s are 4.88, 2.90 and 2.90 along a. Over all directions they range from 2.85 to 4.93.", "Debye temperature: 372 K, from a mean speed of 3.19 km/s, which is over the single crystal's directions and weights the slowest waves most.", "Cahill's model gives 0.83 W/(m K) at 300 K for the conductivity that its lattice would have as a glass, which is roughly the least that it could have.", "In r²SCAN+D4 it is a metal, whose electrons carry and scatter heat, so Slack's estimate is left out.", "A scan of these strained cells with the program dftd4 found no sharp step in D4."]}, "run_times": {"this_calculation": ["r²SCAN+D4 relaxation in a fixed cell for the elastic constants, 3 runs (12 atoms, 12×12×12 k-mesh, spin-polarised): from 2.4 min (3 steps) to 9.3 min (4 steps) on 16 vCPUs (AMD EPYC), summing to 19 min.", "dftd4, D4 dispersion coefficients under strain (12 atoms): 1 s on 4 vCPUs (Intel Xeon).", "Together these used 5.2 vCPU-hours."]}}